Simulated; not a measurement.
{"formula": "PdBrF", "space_group": "R-3m", "property": "relaxed structure and formation energy", "method": {"name": "r²SCAN+rVV10", "program": "dft", "known_error": "On crystals of molecules or chains in our tests, it missed measured formation enthalpies by 0.07 eV per atom and volumes by 3% on average; but in 131 F-rich crystals, r²SCAN+rVV10, mostly without a U, made every volume smaller than the measured one, by 6% on average. Its competing phases and elements may have used any of our builds. Put on one zero, their energies agreed within 0.13 meV per atom in nine of ten, but about one magnetic run in fifty ended in another state."}, "notes": ["DFT took every step of the relaxation. No distortion of lower symmetry was looked for, except any that an order of spins or orbitals brings, so the crystal may be unstable against one.", "The hull is built from a list of measured and predicted phases of these elements, in the same method. Most of those were relaxed by a learned potential and then loosely by DFT, which in a few left the potential's cell as it was.", "In our tests the cohesive energies of 22 transition metals missed by 0.4 eV per atom on average, and a compound carries its elements' errors in proportion.", "The cohesive energy is relative to free atoms, and not to free molecules.", "The formation energy is relative to fcc Pd (ferromagnetic in r²SCAN+rVV10, unlike the real metal; the moments lower that metal by about 10 meV per Pd atom), solid Br₂ and F₂ molecules.", "Another structure of this formula may hold other molecules, as an isomer does, and then isn't a form of the same compound."], "caution": "Some of these results are doubtful; see the notes after them.", "structure": {"cell": {"a": 12.116, "c": 9.039}, "sites": [["Pd", "18h", 0.0906, 0.9094, 0.8599], ["Br", "18h", 0.0928, 0.9072, 0.2949], ["F", "18f", 0.2441, 0, 0]], "relaxed_in": "r²SCAN+rVV10", "before_relaxation": {"source": "a calculated one, made by putting other elements into a structure from the Materials Project or the Crystallography Open Database and relaxing it with the learned potential PET-OMat", "space_group": "R-3m", "cell": {"a": 13.052, "c": 9.242}, "sites": [["Pd", "18h", 0.0841, 0.9159, 0.8589], ["Br", "18h", 0.0886, 0.9114, 0.2937], ["F", "18f", 0.2251, 0, 0]]}}, "values": {"formation_energy_eV_per_atom": -0.851, "energy_above_hull_meV_per_atom": 64, "cohesive_energy_eV_per_atom": 3.12, "band_gap_eV": 0.89, "gap_is_direct": false, "least_direct_gap_eV": 0.91, "density_g_per_cm3": 5.34, "volume_Å3_per_atom": 21.28, "magnetic_order": "none", "dimensions_of_bonding": 0, "is_polar": false, "nearest_neighbours_Å": {"Pd–F": 2.06, "Pd–Br": 2.38}, "neighbours": {"Pd": "2 F at 2.06 Å (92° apart) and 2 Br at 2.38 Å [PdF₂Br₂, flat, with angles of 89, 90, 92 and 176°]", "Br": "2 Pd at 2.38 Å (88° apart)", "F": "2 Pd at 2.06 Å (101° apart)"}, "shortest_distances_of_other_pairs_Å": {"Pd–Pd": 3.17}, "lowest_mixture_of_other_formulas": [{"formula": "PdBr2", "space_group": "P2_1/c", "share_of_atoms": 0.5, "formation_energy_eV_per_atom": -0.4, "structure_is_by_analogy": true}, {"formula": "PdF2", "space_group": "Pa-3", "share_of_atoms": 0.5, "formation_energy_eV_per_atom": -1.429, "structure_is_from": "the Materials Project"}], "energy_above_that_mixture_meV_per_atom": 64, "lower_form_from_a_second_start": {"space_group": "R-3m", "cell": {"a": 10.862, "c": 12.378}, "sites": [["Pd", "18h", 0.0979, 0.9021, 0.8928], ["Br", "18h", 0.106, 0.894, 0.2223], ["F", "18f", 0.2618, 0, 0]]}}, "notes_on_the_results": {"notes": ["Through its 2 Br and 2 F, Pd shares corners with 4 Pd (Pd–F/Br–Pd 88 to 101°).", "The strongest bonds, judged by their lengths, form separate Pd₆Br₆F₆ groups, and the shortest contact between those is Br–Br at 3.18 Å.", "Started from a learned potential's guess instead, DFT relaxes the crystal into another form, with space group R-3m and 23.42 Å³ per atom, which is 16 meV per atom lower.", "Neighbours in that form: Pd has 2 F at 2.04 Å (88° apart), 2 Br at 2.39 Å and 1 Pd at 2.98 Å [PdF₂Br₂, flat, with angles of 88, 90, 92 and 176°]. Br has 2 Pd at 2.39 Å (84° apart). F has 2 Pd at 2.04 Å (105° apart).", "The other values and the later notes are of the crystal, and not of that form.", "Another structure of this formula, one from our own calculations in space group P3m1, lies 33 meV per atom below the crystal. That structure has a formation energy of −0.884 eV per atom and 19.9 Å³ per atom, and is listed with 9 atoms in its primitive cell. On its own mesh of k-points, that structure's gap is 1.1 eV in r²SCAN+rVV10.", "The PdF₂ in the mixture lies 18 meV per atom below its usual form, which is in space group P4_2/mnm (COD 2310524).", "No moments survive from a start with parallel spins.", "The band gap is indirect, from a point near k = (0.05, 0.52, 0.1) to Γ. The least direct gap lies at Γ. Here k is in the reciprocal axes of the conventional cell.", "In our tests on crystals of molecules, so narrow a gap in r²SCAN+rVV10 was typically 25 to 40% narrower than HSE06's."]}, "run_times": {"relaxation_and_ground_state": ["r²SCAN+rVV10 single point, 3 runs (18 atoms): from 35 s to 37 s (both of those: 3×3×3 k-mesh, spin-polarised) on 4 vCPUs (Intel Xeon), summing to 1.8 min.", "r²SCAN+rVV10 single point, 4 runs (18 atoms): from 7 s (128 k-points) to 17 s (108 k-points) on 16 vCPUs (Intel Xeon), summing to 44 s.", "r²SCAN+rVV10 relaxation, 5 runs (18 atoms): from 7 s (3×3×3 k-mesh, 5 steps) to 17 s (3×3×3 k-mesh, 6 steps) on 16 vCPUs (Intel Xeon), summing to 61 s.", "r²SCAN+rVV10 single point with band energies, 2 runs (18 atoms, 4×4×4 k-mesh): 12 s (bands at 63 k-points) and 16 s (bands at 22 k-points) on 16 vCPUs (Intel Xeon).", "Together these used 43 vCPU-minutes."]}}